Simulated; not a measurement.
{"formula": "Ta2V3Fe", "space_group": "R-3m", "property": "orbital make-up of the electronic states", "method": {"name": "r²SCAN, with Löwdin's projections of the states", "program": "our DFT code", "known_error": "In our tests on 61 crystals, our DFT code and VASP agreed within 0.05 eV on a centre and 1 point on a share nine times in ten, but another choice of orbitals often changes a share by 10 to 60% of itself, and typically moves a centre by 0.1 eV, or by 0.3 for an early metal's d and 0.7 for a metal's p."}, "notes": ["Our DFT code projects the states on free atoms' orbitals, made orthogonal by Löwdin's method, and our own script averages over energy, so counts and shares are approximate.", "A shell's centre is the mean energy of the middle 80% of its filled states, over all its element's atoms, and its marks are the means around their 10% and 90% points. Its count includes its share of the bonds, so a formally empty shell has one too.", "Energies are from the Fermi level, and states are counted down to −12 eV, or −17 for Ta 5d and V 3d. A shell may have gaps between its marks, so its centre is a mean and needn't be a level. Weight in a distant band can pull a mark far out, and the centre too.", "Densities of states are of both spins, and are converged to about 5%, except beside narrow peaks and in dips. Those at the Fermi level are averaged over about 0.1 eV, so beside a steep edge they take in its tail.", "The rest of the states lies in shells that aren't named, such as most elements' outer s, or in no orbital, as between the atoms. Most metals' empty p shells aren't projected on, so their neighbours' counts and shares take in part of that weight.", "These states are calculated without spin–orbit coupling, which would split Ta 5d.", "The remaining notes are on the crystal's structure and ground state.", "r²SCAN can give a metal moments that are too large, or that the real one lacks, and can choose the wrong order."], "values": {"filled_shells": {"Ta 5d": {"electrons_per_atom": 4.0, "centre_eV": -2.07, "lower_mark_eV": -4.0, "upper_mark_eV": -0.8}, "V 3d": {"electrons_per_atom": 4.0, "centre_eV": -1.78, "lower_mark_eV": -3.8, "upper_mark_eV": -0.6}, "Fe 3d": {"electrons_per_atom": 6.8, "centre_eV": -2.44, "lower_mark_eV": -3.8, "upper_mark_eV": -1.1}}, "states_at_the_fermi_level_per_eV_per_atom": 0.79, "mean_states_per_eV_per_atom_in_ranges_from_the_fermi_level": {"−1.5 to 0 eV": 1.19, "−0.3 to 0 eV": 0.67, "0 to 0.3 eV": 0.85, "0 to 1.5 eV": 1.04}, "shares_at_the_fermi_level_percent": {"V 3d": 48, "Ta 5d": 26, "Fe 3d": 16, "the rest": 10}, "states_at_the_fermi_level_per_eV_per_atom_of_its_element": {"Ta 5d": 0.61, "V 3d": 0.77, "Fe 3d": 0.76}}, "structure": {"cell": {"a": 4.99, "c": 12.046}, "sites": [["Ta", "6c", 0, 0, 0.3734], ["V", "9d", 0.5, 0, 0.5], ["Fe", "3a", 0, 0, 0]], "relaxed_in": "r²SCAN", "starting_structure": "a calculated one from the Alexandria database"}, "ground_state": {"method": "r²SCAN", "program": "our DFT code", "energy_above_hull_meV_per_atom": 0, "magnetic_order": "antiferromagnetic"}, "notes_on_the_results": {"notes": ["Within 1.5 eV of the Fermi level the density of states, per eV and atom and averaged over about 0.1 eV, is highest (2.29) at the lower end of that range. Within 1.5 eV of the Fermi level it is lowest (0.40) at −0.40 eV."]}, "run_times": {"this_property": ["Our DFT code, r²SCAN single point with density of states (12 atoms, 8×8×8 k-mesh, 16×16×16 k-mesh for the density of states, spin-polarised): 56 s on 16 vCPUs (AMD EPYC)."]}}